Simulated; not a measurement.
{"formula": "Ba2SiTe2Se2", "space_group": "P2_1/m", "property": "relaxed structure and formation energy", "method": {"name": "r²SCAN+rVV10", "program": "dft", "known_error": "On compounds with a large volume per atom in our tests, it missed measured formation enthalpies by 0.06 eV per atom and volumes by 1.7% on average. Its competing phases and elements may have used any of our builds. Put on one zero, their energies agreed within 0.13 meV per atom in nine of ten, but about one magnetic run in fifty ended in another state."}, "notes": ["A learned potential took the relaxation's first steps, and DFT finished it. No distortion of lower symmetry was looked for, except any that an order of spins or orbitals brings, so the crystal may be unstable against one.", "The values with spin–orbit coupling rest on a further run, with no atom moved. All the others leave it out.", "The hull is built from a list of measured and predicted phases of these elements, in the same method. Most of those were relaxed by a learned potential and then loosely by DFT, which in a few left the potential's cell as it was.", "A label such as Ba1 counts that element's sites, in the structure's order.", "Our list of phases has no other structure of this formula, so none was compared.", "The gap in r²SCAN+rVV10 is typically 20 to 30% too narrow, by our tests.", "With spin–orbit coupling a gap in r²SCAN+rVV10 is usually too narrow, so it needn't be nearer the real one than the gap without."], "structure": {"cell": {"a": 7.318, "b": 7.169, "c": 9.363, "beta": 108.69}, "sites": [["Ba", "2e", 0.2111, 0.25, 0.0485], ["Ba", "2e", 0.2442, 0.25, 0.5628], ["Si", "2e", 0.7959, 0.25, 0.2057], ["Te", "2e", 0.6019, 0.25, 0.3835], ["Te", "2e", 0.6282, 0.25, 0.9261], ["Se", "4f", 0.0037, 0.4998, 0.7393]], "relaxed_in": "r²SCAN+rVV10", "before_relaxation": {"source": "a calculated one from the Open Quantum Materials Database", "space_group": "P2_1/m", "cell": {"a": 7.495, "b": 7.248, "c": 9.453, "beta": 108.33}, "sites": [["Ba", "2e", 0.2189, 0.25, 0.0521], ["Ba", "2e", 0.235, 0.25, 0.5585], ["Si", "2e", 0.7916, 0.25, 0.2015], ["Te", "2e", 0.6072, 0.25, 0.3856], ["Te", "2e", 0.6239, 0.25, 0.9239], ["Se", "4f", 0.0095, 0.5003, 0.7448]]}}, "values": {"formation_energy_eV_per_atom": -1.529, "energy_above_hull_meV_per_atom": 0, "cohesive_energy_eV_per_atom": 4.34, "band_gap_eV": 1.88, "gap_is_direct": false, "least_direct_gap_eV": 1.9, "density_g_per_cm3": 5.11, "volume_Å3_per_atom": 33.24, "magnetic_order": "none", "formation_energy_with_spin_orbit_eV_per_atom": -1.524, "band_gap_with_spin_orbit_eV": 1.75, "least_direct_gap_with_spin_orbit_eV": 1.77, "dimensions_of_bonding": 3, "is_polar": false, "nearest_neighbours_Å": {"Si–Se": 2.27, "Si–Te": 2.51, "Ba–Se": 3.3}, "neighbours": {"Ba1": "4 Se (2 at 3.33 and 2 at 3.41 Å), 5 Te at 3.50 to 4.05 Å and 2 Si at 3.78 and 4.06 Å", "Ba2": "4 Se (2 at 3.30 and 2 at 3.35 Å) and 4 Te (1 at 3.53, 1 at 3.65 and 2 at 3.74 Å) [1 more Te at 4.46 Å]", "Si": "2 Se at 2.27 Å (104° apart) and 2 Te at 2.51 Å [SiSe₂Te₂ tetrahedron, angles 104 to 120°]", "Te1": "1 Si at 2.51 Å and 4 Ba (1 at 3.50, 1 at 3.53 and 2 at 3.74 Å)", "Te2": "1 Si at 2.51 Å and 5 Ba at 3.59 to 4.05 Å", "Se": "1 Si at 2.27 Å and 4 Ba at 3.30 to 3.41 Å"}, "lowest_mixture_of_other_formulas": [{"formula": "Ba4Si2Te5Se3", "space_group": "P1", "share_of_atoms": 0.8, "formation_energy_eV_per_atom": -1.46, "structure_is_by_analogy": true}, {"formula": "Ba2SiSe4", "space_group": "P2_1/m", "share_of_atoms": 0.2, "formation_energy_eV_per_atom": -1.718, "structure_is_from": "the Materials Project"}], "energy_above_that_mixture_meV_per_atom": -17}, "notes_on_the_results": {"notes": ["Through its 5 Te and 4 Se, Ba1 shares faces with 4 Ba and 1 Si, edges with 4 Ba and 3 Si, and corners with 9 Ba. Through its 4 Te and 4 Se, Ba2 shares faces with 2 Ba, edges with 6 Ba and 3 Si, and corners with 7 Ba and 2 Si. Through its 2 Te and 2 Se, Si shares a face with 1 Ba, edges with 6 Ba, and corners with 2 Ba.", "The formation energy is relative to bcc Ba, diamond Si, trigonal Te and trigonal Se.", "The relaxed crystal is itself among the listed phases, one from OQMD.", "No moments survive from a start with parallel spins.", "The band gap is indirect, from Γ to a point near k = (0.26, 0.03, 0.04). At their nearest, the two edges' k-points lie 0.25 Å⁻¹ apart. The least direct gap lies at Γ. Here k is in the reciprocal axes of the conventional cell."]}, "run_times": {"relaxation_and_ground_state": ["The learned potential PET-MAD, first guess at the structure, which DFT may not use (14 atoms): 17 s on 4 vCPUs (AMD EPYC).", "r²SCAN+rVV10 single point, 2 runs (14 atoms): 16 s (18 k-points) and 32 s (24 k-points, spin-polarised) on 4 vCPUs (AMD EPYC).", "r²SCAN+rVV10 single point (14 atoms, 90 k-points): 10 s on 16 vCPUs (AMD EPYC).", "r²SCAN+rVV10 relaxation (14 atoms, 24 k-points, 7 steps): 12 s on 16 vCPUs (AMD EPYC).", "r²SCAN+rVV10 single point with band energies, 2 runs (14 atoms, 24 k-points): 10 s (bands at 22 k-points) and 15 s (bands at 75 k-points) on 16 vCPUs (AMD EPYC).", "r²SCAN+rVV10 single point with band energies (14 atoms, 24 k-points, bands at 10 k-points): 23 s on 4 vCPUs (AMD EPYC).", "r²SCAN+rVV10+SOC single point with band energies, 2 runs (14 atoms, 18 k-points): 16 s (bands at 13 k-points) and 23 s (with a search for the band edges over many further k-points) on 16 vCPUs (AMD EPYC).", "Together these used 29 vCPU-minutes."]}}